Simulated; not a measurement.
{"film": "phosphosilicate glass with one P to eight Si", "guest": "Bi", "method": "Plane-wave PAW DFT in our DFT code, at Γ, in fixed periodic cells with one added atom of the guest. Many starts were proposed by a learned potential, and r²SCAN found every structure here, with a cutoff of 330 eV, coarse grids and a held total spin. Energies are single points at those structures, with a free spin and the program's search for lower electronic states, in r²SCAN, r²SCAN+rVV10 and PBEsol at 570 eV, and in HSE06 and DD-PBE0 at 510 eV. (The cutoffs are smooth, and the program's warnings quote their upper ends, 10% higher.) Another method may prefer another site, spin or path than r²SCAN's. DD-PBE0 is PBE0 with 1/ε∞ of exact exchange, here 0.46. A full shell with a wide gap was tested for a magnetic state only in r²SCAN. There is no spin–orbit coupling, and no thermal or zero-point term. A cell's highest filled and lowest empty Kohn–Sham levels are given where they lie at the guest, shifted for its images, which can put them outside the gap.", "cells": "The film is modelled by 5 periodic cells, with no surface, which were chosen from 12 for a low energy and a wide gap. Each was built from chosen groups, with no dangling bond, by Wooten, Winer and Weaire's bond switching on our own rough springs, at a chosen 2.2 g/cm³, so its chemistry is assumed, and a deposited film has more defects. The learned potential PET-MAD-S 1.6 then relaxed each, with or without a brief anneal, and kept whichever of 50 or more local disturbances lowered it, and r²SCAN+rVV10 relaxed it to zero stress. This record uses 3 of them.", "check_against_measurements": "We found no measured energy of solution or charge level to check these against. Ten ions' bonds in silica, two silicate glasses and As₂Se₃ were a mean of 3.7% from those in X-ray absorption, and mostly too long, which missed our mark of 3%. The measured ions have compensating charges nearby, which these lack, and six are in a glass of another composition.", "known_errors": "Cells scatter by a median 0.14 eV, and in 10 trials another seed's first search moved the stablest energy by a mean of 0.15 eV (each about 6% of a typical one), and at worst by 0.65 eV. In cells four times as large, 9 energies at charge +1 moved by a mean of 0.02 eV (about 1%), 16 at +2 by 0.10 eV (2%), and 10 at higher charges by 0.25 eV (5%), and at worst by 0.53 eV. About a tenth of charged sites have a potential that is centred away from the guest, and can be further off. VASP's r²SCAN, at the same structures, differed from 21 energies of solution by a mean of 0.04 eV (1.5%). A search twice as hard found a site over 0.1 eV lower for 16 of 81 charges, and ended that much higher for 3. Real films have rarer and deeper sites, and other defects, than a few small cells do, and their density may differ.", "film_alone": {"atoms_in_a_cell": {"Si": 32, "P": 4, "O": 74}, "density_g_per_cm3": 2.31, "r²SCAN_permittivity_at_Γ_as_a_median_of_three_cells": {"static": 4.0, "optical": 2.19}, "gap_at_Γ_eV": {"r²SCAN": 6.0, "r²SCAN+rVV10": 5.88, "PBEsol": 5.3, "HSE06": 7.1, "DD-PBE0": 10.04}}, "definitions": "An energy of solution is that of moving one atom from its own crystal (rhombohedral Bi, relaxed in each semilocal method on a dense mesh), or from the vacuum, to the lowest site found in a cell. Any electrons go to or from the middle of that method's gap. A real contact sets another Fermi level, and each eV higher adds the charge × 1 eV, so a negative energy needn't mean that the metal dissolves. A charge is the whole cell's, and needn't be the guest's oxidation state. Its images are corrected by Kumagai and Oba's scheme. Charges from −1 to +3 were tried. A learned potential relaxed over 100 starts in a cell, in its voids and its bonds, and at each charge r²SCAN relaxed the lowest few and some others. In cell 3 r²SCAN also started from low sites found there for Mg. The guest replaces no atom, so a slow reaction with the film could end lower. A charge has values only if r²SCAN leaves no loose electron, hole or spin in the film in at least half of the cells, though the film's own bonds may take up or give a pair of electrons. A level under 0 or over the gap lies in a band. Two of the film's atoms count as bonded up to 0.33 Å over their covalent radii's sum, unless both are Si, Ge, B or P and they share two or more N, O or C neighbours. A bond is listed as broken or made only if their distance also changes by over 0.5 Å, and a metal's contacts with metals, Si or Ge aren't listed.", "stablest_charge_at_mid-gap": {"r²SCAN": "+1", "r²SCAN+rVV10": "+1", "PBEsol": "+1", "HSE06": "+1", "DD-PBE0": "+1"}, "its_mean_energy_of_solution_eV": {"from_its_crystal": {"r²SCAN": 2.32, "r²SCAN+rVV10": 2.09, "PBEsol": 2.64}, "from_the_free_atom": {"r²SCAN": 0.04, "r²SCAN+rVV10": -0.45, "PBEsol": -0.26, "HSE06": 0.02, "DD-PBE0": -0.29}}, "references'_moments_μB": {"the_free_atom": 3.0}, "mean_charge_levels_over_the_valence_edge_eV": {"r²SCAN": {"+3/+2": 0.82, "+2/+1": 1.83, "+1/0": 3.12, "0/−1": 4.46}, "r²SCAN+rVV10": {"+3/+2": 0.8, "+2/+1": 1.8, "+1/0": 3.13, "0/−1": 4.42}, "PBEsol": {"+3/+2": 0.88, "+2/+1": 1.76, "+1/0": 3.1, "0/−1": 3.36}, "HSE06": {"+3/+2": 1.72, "+2/+1": 2.75, "+1/0": 4.0, "0/−1": 5.35}, "DD-PBE0": {"+3/+2": 3.35, "+2/+1": 4.43, "+1/0": 5.76, "0/−1": 7.61}}, "methods_agree_on": {"the_stablest_charge": true, "the_sign_from_its_crystal": true, "the_sign_from_the_free_atom": false}, "by_charge": {"−1": {"mean_from_its_crystal_eV": {"r²SCAN": 3.91, "r²SCAN+rVV10": 3.76, "PBEsol": 3.8}, "mean_from_the_free_atom_eV": {"r²SCAN": 1.63, "r²SCAN+rVV10": 1.22, "PBEsol": 0.9, "HSE06": 2.27, "DD-PBE0": 3.05}, "r²SCAN_lowest_sites": {"cell 1": {"from_its_crystal_eV": 3.78, "charge_correction_in_that_eV": 0.3, "film's_bonds_changed": {"broken": {"P–O": 2}, "made": {"Si–O": 1}}, "neighbours_Å": "O 2.12, O 2.17, P 2.75", "guest's_Bader_charge_e": 1.3, "cell's_moment_μB": 0, "highest_filled_level": {"over_the_film's_valence_edge_eV": 3.44, "share_on_the_guest": 0.32}, "lowest_empty_level": {"over_the_film's_valence_edge_eV": 5.62, "share_on_the_guest": 0.46}, "atoms_within_3.6_Å_of_the_guest_xyz": "O 1.38 -1.33 0.90; O -1.73 -1.29 0.16; P 0.48 -1.92 -1.92; O 2.06 1.80 0.48; P -2.89 -0.60 -0.59; O -2.38 -0.10 -1.99; O 0.11 -3.12 -0.85; P 1.37 -1.82 2.35; O -0.17 3.05 1.20; O -0.85 -1.79 -2.76; O -3.47 0.54 0.14; O 1.52 -0.48 3.20"}, "cell 2": {"from_its_crystal_eV": 3.9, "charge_correction_in_that_eV": 0.34, "film's_bonds_changed": {"broken": {"P–O": 2}, "made": {"Si–O": 1}}, "neighbours_Å": "O 2.09, O 2.12, P 2.72", "guest's_Bader_charge_e": 1.41, "cell's_moment_μB": 0, "highest_filled_level": {"over_the_film's_valence_edge_eV": 3.64, "share_on_the_guest": 0.29}, "lowest_empty_level": {"over_the_film's_valence_edge_eV": 6.29, "share_on_the_guest": 0.42}, "atoms_within_3.6_Å_of_the_guest_xyz": "O 1.48 -1.47 -0.12; O -0.06 -0.02 -2.12; P -2.21 -1.57 -0.24; O 2.61 1.03 -1.12; O -1.53 0.69 2.64; Si -0.21 1.36 -2.88; Si 2.83 -1.44 0.72; O -3.15 -0.70 0.75; O -1.28 2.29 -2.10; O 3.01 -0.11 1.63; O -1.76 -2.88 0.64; O 1.01 0.45 3.26; O 0.20 -2.53 2.40; O 1.99 2.31 1.80"}, "cell 3": {"from_its_crystal_eV": 4.03, "charge_correction_in_that_eV": 0.4, "film's_bonds_changed": "none", "neighbours_Å": "O 2.40, Si 2.58", "guest's_Bader_charge_e": 0.15, "cell's_moment_μB": 0, "highest_filled_level": {"over_the_film's_valence_edge_eV": 5.05, "share_on_the_guest": 0.65}, "lowest_empty_level": {"over_the_film's_valence_edge_eV": 6.76, "share_on_the_guest": 0.39}, "atoms_within_3.6_Å_of_the_guest_xyz": "O 0.50 0.18 -2.34; Si 0.31 -2.56 -0.14; O -0.26 -2.60 1.53; P 0.07 -1.16 -2.87; O 0.63 -2.36 -2.16; O 2.30 2.06 1.56; O -2.71 -1.48 1.59; O 0.49 3.48 0.04; O -1.52 -1.16 -2.96; O 1.81 -0.16 3.04; O -1.09 0.68 3.30"}}}, "0": {"mean_from_its_crystal_eV": {"r²SCAN": 2.44, "r²SCAN+rVV10": 2.28, "PBEsol": 3.09}, "mean_from_the_free_atom_eV": {"r²SCAN": 0.16, "r²SCAN+rVV10": -0.26, "PBEsol": 0.19, "HSE06": 0.48, "DD-PBE0": 0.46}, "r²SCAN_lowest_sites": {"cell 1": {"from_its_crystal_eV": 2.54, "film's_bonds_changed": "none", "neighbours_Å": "none (the nearest is O at 3.15)", "guest's_Bader_charge_e": 0.14, "cell's_moment_μB": 3.0, "guest's_Hirshfeld_moment_μB": 2.42, "highest_filled_level": {"over_the_film's_valence_edge_eV": 2.81, "share_on_the_guest": 0.73}, "lowest_empty_level": {"over_the_film's_valence_edge_eV": 4.92, "share_on_the_guest": 0.7}, "atoms_within_3.6_Å_of_the_guest_xyz": "O 0.30 3.10 0.53; O -1.97 -2.13 1.54; O 1.98 -1.10 -2.45; O 0.62 -2.48 2.31; Si -0.67 -3.12 1.55; O -0.33 -3.55 0.03; O -1.91 2.90 -0.91"}, "cell 2": {"from_its_crystal_eV": 2.34, "film's_bonds_changed": "none", "neighbours_Å": "none (the nearest is O at 3.29)", "guest's_Bader_charge_e": 0.13, "cell's_moment_μB": 3.0, "guest's_Hirshfeld_moment_μB": 2.5, "highest_filled_level": {"over_the_film's_valence_edge_eV": 2.9, "share_on_the_guest": 0.75}, "lowest_empty_level": {"over_the_film's_valence_edge_eV": 5.08, "share_on_the_guest": 0.72}, "atoms_within_3.6_Å_of_the_guest_xyz": "O -3.02 1.30 0.13; O 3.15 -0.01 -1.35; O 2.35 1.30 2.15"}, "cell 3": {"from_its_crystal_eV": 2.45, "film's_bonds_changed": "none", "neighbours_Å": "none (the nearest is O at 3.26)", "guest's_Bader_charge_e": 0.14, "cell's_moment_μB": 3.0, "guest's_Hirshfeld_moment_μB": 2.44, "highest_filled_level": {"over_the_film's_valence_edge_eV": 2.95, "share_on_the_guest": 0.74}, "lowest_empty_level": {"over_the_film's_valence_edge_eV": 4.97, "share_on_the_guest": 0.72}, "atoms_within_3.6_Å_of_the_guest_xyz": "O -0.85 3.11 -0.44; O -1.14 -3.02 -0.99; O 0.89 2.16 2.58; O 0.18 -3.32 1.06; O -1.29 1.91 -2.66; O 1.37 -0.28 3.25"}}}, "+1": {"mean_from_its_crystal_eV": {"r²SCAN": 2.32, "r²SCAN+rVV10": 2.09, "PBEsol": 2.64}, "mean_from_the_free_atom_eV": {"r²SCAN": 0.04, "r²SCAN+rVV10": -0.45, "PBEsol": -0.26, "HSE06": 0.02, "DD-PBE0": -0.29}, "r²SCAN_lowest_sites": {"cell 1": {"from_its_crystal_eV": 2.48, "charge_correction_in_that_eV": 0.39, "film's_bonds_changed": "none", "neighbours_Å": "O 2.26", "guest's_Bader_charge_e": 0.86, "cell's_moment_μB": 2.0, "guest's_Hirshfeld_moment_μB": 1.5, "highest_filled_level": {"over_the_film's_valence_edge_eV": 1.89, "share_on_the_guest": 0.67}, "lowest_empty_level": {"over_the_film's_valence_edge_eV": 3.63, "share_on_the_guest": 0.63}, "atoms_within_3.6_Å_of_the_guest_xyz": "O 0.86 2.04 -0.41; O -0.96 -2.41 1.00; O -1.50 -2.25 -1.47; O 2.13 0.45 2.27; O 2.70 -1.55 0.67; O -2.06 -0.55 2.42; O -0.80 -0.22 -3.12; O -3.35 0.37 0.21; P 0.72 2.89 -1.64; O -2.02 1.96 1.94; Si -2.94 0.63 1.77; O -0.20 2.29 -2.70; Si -1.43 -2.05 2.54"}, "cell 2": {"from_its_crystal_eV": 2.11, "charge_correction_in_that_eV": 0.39, "film's_bonds_changed": "none", "neighbours_Å": "O 2.26, O 2.71", "guest's_Bader_charge_e": 0.84, "cell's_moment_μB": 2.0, "guest's_Hirshfeld_moment_μB": 1.61, "highest_filled_level": {"over_the_film's_valence_edge_eV": 1.5, "share_on_the_guest": 0.73}, "lowest_empty_level": {"over_the_film's_valence_edge_eV": 3.46, "share_on_the_guest": 0.7}, "atoms_within_3.6_Å_of_the_guest_xyz": "O 1.73 -1.38 0.47; O -2.60 0.74 -0.26; O -1.23 2.43 -1.61; O 0.37 2.85 1.59; P 1.56 -2.69 1.17; O 0.15 -2.80 1.80; Si -2.65 1.67 -1.61; O 2.66 1.76 1.64; O 0.88 -0.72 -3.41"}, "cell 3": {"from_its_crystal_eV": 2.39, "charge_correction_in_that_eV": 0.37, "film's_bonds_changed": "none", "neighbours_Å": "O 2.27, O 2.57", "guest's_Bader_charge_e": 0.84, "cell's_moment_μB": 2.0, "guest's_Hirshfeld_moment_μB": 1.59, "highest_filled_level": {"over_the_film's_valence_edge_eV": 1.44, "share_on_the_guest": 0.74}, "lowest_empty_level": {"over_the_film's_valence_edge_eV": 3.51, "share_on_the_guest": 0.67}, "atoms_within_3.6_Å_of_the_guest_xyz": "O -0.60 -0.78 -2.04; O 0.64 1.16 2.21; O -1.07 2.73 1.00; P -1.28 -2.09 -2.25; O 1.32 2.05 -2.31; O -0.88 -3.06 -1.12; Si -0.15 2.59 2.28; Si 1.52 0.17 3.20"}}}, "+2": {"mean_from_its_crystal_eV": {"r²SCAN": 3.5, "r²SCAN+rVV10": 3.23, "PBEsol": 3.53}, "mean_from_the_free_atom_eV": {"r²SCAN": 1.22, "r²SCAN+rVV10": 0.69, "PBEsol": 0.63, "HSE06": 0.82, "DD-PBE0": 0.31}, "r²SCAN_lowest_sites": {"cell 1": {"from_its_crystal_eV": 3.79, "charge_correction_in_that_eV": 1.57, "film's_bonds_changed": "none", "neighbours_Å": "O 2.22, O 2.37, O 2.66", "guest's_Bader_charge_e": 1.53, "cell's_moment_μB": 1.0, "guest's_Hirshfeld_moment_μB": 0.74, "highest_filled_level": {"over_the_film's_valence_edge_eV": 0.01, "share_on_the_guest": 0.64}, "lowest_empty_level": {"over_the_film's_valence_edge_eV": 1.76, "share_on_the_guest": 0.64}, "atoms_within_3.6_Å_of_the_guest_xyz": "O 0.45 2.11 -0.53; O 2.13 -0.94 0.45; O -1.17 -2.17 0.99; O -1.71 -1.91 -1.45; O 1.84 0.86 2.18; O -1.07 0.10 -3.05; O -2.27 -0.29 2.33; Si 3.00 -0.13 1.65; Si 2.93 -1.55 -0.90; Si -1.74 -3.04 -0.27; Si -1.67 -1.80 2.52; P 0.39 3.09 -1.68; O 3.05 -0.26 -1.84; O -3.53 0.58 0.12"}, "cell 2": {"from_its_crystal_eV": 3.56, "charge_correction_in_that_eV": 1.47, "film's_bonds_changed": {"broken": {"Si–O": 1}, "made": {"Si–O": 1}}, "neighbours_Å": "O 2.37, O 2.38, O 2.41", "guest's_Bader_charge_e": 1.52, "cell's_moment_μB": 1.0, "guest's_Hirshfeld_moment_μB": 0.8, "highest_filled_level": {"over_the_film's_valence_edge_eV": -0.0, "share_on_the_guest": 0.7}, "lowest_empty_level": {"over_the_film's_valence_edge_eV": 1.76, "share_on_the_guest": 0.61}, "atoms_within_3.6_Å_of_the_guest_xyz": "O 1.72 -1.50 -0.64; O -1.38 -0.41 1.90; O 1.33 1.02 -1.73; O -0.53 2.55 -1.22; O -0.25 -2.18 -2.11; P 0.99 2.48 -1.63; Si 1.33 -2.38 -2.05; O -2.83 1.40 -1.39; Si 3.34 -1.13 -0.26; O 3.51 0.26 0.54"}, "cell 3": {"from_its_crystal_eV": 3.14, "charge_correction_in_that_eV": 1.35, "film's_bonds_changed": {"broken": {"Si–O": 1}, "made": {"Si–O": 1}}, "neighbours_Å": "O 2.09, O 2.35", "guest's_Bader_charge_e": 1.49, "cell's_moment_μB": 1.0, "guest's_Hirshfeld_moment_μB": 0.78, "highest_filled_level": {"over_the_film's_valence_edge_eV": 0.87, "share_on_the_guest": 0.67}, "lowest_empty_level": {"over_the_film's_valence_edge_eV": 2.64, "share_on_the_guest": 0.57}, "atoms_within_3.6_Å_of_the_guest_xyz": "O -0.46 -1.16 -1.68; O -0.79 -0.36 2.18; O 2.07 1.41 -1.33; O -0.16 2.70 1.32; O -1.34 -3.07 0.59; O -2.58 2.18 0.55; Si -1.63 -1.62 -2.67; O 1.33 -3.22 0.67"}}}, "+3": {"mean_from_its_crystal_eV": {"r²SCAN": 5.68, "r²SCAN+rVV10": 5.37, "PBEsol": 5.31}, "mean_from_the_free_atom_eV": {"r²SCAN": 3.4, "r²SCAN+rVV10": 2.82, "PBEsol": 2.41, "HSE06": 2.66, "DD-PBE0": 1.97}, "r²SCAN_lowest_sites": {"cell 1": {"from_its_crystal_eV": 5.8, "charge_correction_in_that_eV": 3.38, "film's_bonds_changed": {"broken": {"Si–O": 1}, "made": {"Si–O": 1}}, "neighbours_Å": "O 2.07, O 2.21, O 2.59, O 2.61, O 2.65", "guest's_Bader_charge_e": 2.12, "cell's_moment_μB": 0, "lowest_empty_level": {"over_the_film's_valence_edge_eV": 1.07, "share_on_the_guest": 0.54}, "atoms_within_3.6_Å_of_the_guest_xyz": "O -1.75 0.12 1.10; O 0.26 2.00 -0.92; O 1.89 0.78 1.58; O -0.59 -2.47 0.63; O -1.17 -1.66 -1.70; O 2.53 -1.10 0.01; Si -2.93 1.23 0.90; Si -1.32 -3.00 -0.75; Si 3.19 -0.20 1.21; O 0.12 2.33 2.56; O 0.33 -1.91 3.00; O -2.12 2.64 1.19"}, "cell 2": {"from_its_crystal_eV": 5.87, "charge_correction_in_that_eV": 3.19, "film's_bonds_changed": {"broken": {"Si–O": 1}, "made": {"Si–O": 2}}, "neighbours_Å": "O 2.20, O 2.29, O 2.29, O 2.30", "guest's_Bader_charge_e": 2.13, "cell's_moment_μB": 0, "lowest_empty_level": {"over_the_film's_valence_edge_eV": 1.41, "share_on_the_guest": 0.54}, "atoms_within_3.6_Å_of_the_guest_xyz": "O 0.11 -1.69 -1.40; O -0.41 -0.17 2.24; O 1.58 1.35 -0.96; O 2.01 -1.12 0.05; O -0.25 2.93 -0.56; Si 1.71 -2.05 -1.38; O -2.52 1.72 -0.82; P 1.28 2.83 -0.88; O -2.35 -2.05 -1.38; O -1.22 -0.56 -3.24; Si -1.54 2.73 -1.61"}, "cell 3": {"from_its_crystal_eV": 5.37, "charge_correction_in_that_eV": 3.14, "film's_bonds_changed": {"broken": {"Si–O": 2}, "made": {"Si–O": 2}}, "neighbours_Å": "O 2.03, O 2.14, O 2.53, O 2.73", "guest's_Bader_charge_e": 2.09, "cell's_moment_μB": 0, "lowest_empty_level": {"over_the_film's_valence_edge_eV": 1.41, "share_on_the_guest": 0.53}, "atoms_within_3.6_Å_of_the_guest_xyz": "O -1.51 -1.11 -0.76; O 1.47 -1.48 -0.47; O 0.07 -1.24 2.20; O -2.16 1.62 0.37; O 1.51 2.21 -0.89; O 0.11 1.09 -2.67; O 0.06 2.82 1.14; Si -2.68 -1.75 0.17; O 2.43 1.64 1.39; Si 1.60 2.81 0.61; P 2.00 -2.19 -1.70; Si -1.52 3.08 0.84; Si 1.39 2.12 -2.49; O -1.99 -2.65 1.31"}}}}, "doubts": ["Some of these results are doubtful; see the notes after them."], "notes_on_the_results": {"doubts": ["At charge +3 in cell 3, the film ends 0.07 eV lower in r²SCAN once the guest is taken out again, and that gain isn't counted."]}, "run_times": ["the guest's starting places, by geometry alone, 3 runs: 10 to 15 s each on 4 vCPUs (AMD EPYC 9755).", "relaxations with a learned potential, and not DFT, 30 runs (111 atoms): 3 to 22 s each on one shared H100.", "relaxations at each charge, in r²SCAN at the searches' cutoff, in our DFT code, 3 runs (111 atoms): 176 to 198 s each on one H100.", "single points in r²SCAN, then r²SCAN+rVV10, then PBEsol, with the search for lower states, in our DFT code, 18 runs (110 to 111 atoms): 50 to 785 s each on 8 vCPUs (AMD EPYC, AMD EPYC 9755).", "single points in HSE06, then DD-PBE0, with the search for lower states, in our DFT code, 3 runs (110 atoms): 14 to 17 s each on one H200.", "relaxations of the film with the guest taken out, in r²SCAN at the searches' cutoff, in our DFT code, 3 runs (110 atoms): 386 to 594 s each on 4 vCPUs (AMD EPYC 9755).", "single points in HSE06, then DD-PBE0, with the search for lower states, in our DFT code, 15 runs (111 atoms): 17 to 46 s each on one H100.", "single points in r²SCAN, with the search for lower states, in our DFT code, 2 runs (110 atoms): 119 to 129 s each on 8 vCPUs (AMD EPYC 9755).", "relaxations at each charge, in r²SCAN at the searches' cutoff, in our DFT code, 5 runs (111 atoms): 72 to 209 s each on 4 vCPUs (AMD EPYC 9755).", "the free atom in r²SCAN, in our DFT code (1 atoms): 50 s on 8 vCPUs (AMD EPYC).", "the free atom in r²SCAN+rVV10, in our DFT code (1 atoms): 84 s on 8 vCPUs (AMD EPYC).", "the free atom in PBEsol, in our DFT code (1 atoms): 26 s on 8 vCPUs (AMD EPYC).", "the free atom in HSE06, in our DFT code (1 atoms): 40 s on 8 vCPUs (AMD EPYC).", "the free atom in DD-PBE0, in our DFT code (1 atoms): 44 s on 8 vCPUs (AMD EPYC 9755).", "the guest's own crystal, relaxed in r²SCAN, in our DFT code (2 atoms): 26 s on 8 vCPUs (AMD EPYC).", "the guest's own crystal, relaxed in r²SCAN+rVV10, in our DFT code (2 atoms): 35 s on 8 vCPUs (AMD EPYC).", "the guest's own crystal, relaxed in PBEsol, in our DFT code (2 atoms): 16 s on 8 vCPUs (AMD EPYC)."]}